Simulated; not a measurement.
{"formula": "Si", "space_group": "Cmcm", "property": "relaxed structure and formation energy", "method": {"name": "r²SCAN", "program": "dft", "known_error": "On elements in our tests, it missed measured volumes by 1.5% on average."}, "notes": ["A learned potential took the relaxation's first steps, and DFT finished it. No distortion of lower symmetry was looked for, except any that an order of spins or orbitals brings, so the crystal may be unstable against one.", "The hull is built from a list of measured and predicted phases of these elements, in the same method. Most of those were relaxed by a learned potential and then loosely by DFT, which in a few left the potential's cell as it was.", "A label such as Si1 counts that element's sites, in the structure's order.", "The formation energy is relative to diamond Si."], "caution": "Some of these results are doubtful; see the notes after them.", "values": {"formation_energy_eV_per_atom": 0.11, "energy_above_hull_meV_per_atom": 110, "cohesive_energy_eV_per_atom": 4.56, "band_gap_eV": 0.7, "gap_is_direct": false, "least_direct_gap_eV": 0.78, "density_g_per_cm3": 2.15, "volume_Å3_per_atom": 21.7, "magnetic_order": "none", "dimensions_of_bonding": 3, "is_polar": false, "nearest_neighbours_Å": {"Si–Si": 2.34}, "neighbours": {"Si1": "4 Si (1 at 2.34, 2 at 2.35 and 1 at 2.38 Å)", "Si2": "4 Si (1 at 2.34, 2 at 2.37 and 1 at 2.38 Å)", "Si3": "4 Si (3 at 2.35 and 1 at 2.38 Å) [tetrahedron, angles 101 to 123°]"}}, "measured": ["Measured: band gap 1.29 eV (powder, optical absorption edge).", "Measured: band gap 1.35 eV (Si24, quasi-direct).", "Measured on Si (Fd-3m): cohesive energy 450 kJ/mol (enthalpy of sublimation).", "Measured on Si (Fd-3m): cohesive energy 455.6 kJ/mol (heat of sublimation).", "Measured on Si (Fd-3m): cohesive energy 450 kJ/mol (heat of vaporisation).", "Measured: density 2.163 g/cm³ (Si24).", "Measured: smallest direct gap 1.51 eV (single crystal, optical absorption).", "Measured on Si (Fd-3m): volume 20.02 Å³/atom (300 K, diffraction).", "Measured on Si (Fd-3m): volume 20.02 Å³/atom (diffraction)."], "structure": {"cell": {"a": 3.83, "b": 10.719, "c": 12.685}, "sites": [["Si", "8f", 0, 0.0287, 0.0906], ["Si", "8f", 0, 0.2427, 0.0549], ["Si", "8f", 0, 0.4287, 0.1573]], "relaxed_in": "r²SCAN", "before_relaxation": {"source": "a calculated one from the Materials Project", "space_group": "Cmcm", "cell": {"a": 3.829, "b": 10.705, "c": 12.673}, "sites": [["Si", "8f", 0, 0.0287, 0.0906], ["Si", "8f", 0, 0.2427, 0.0549], ["Si", "8f", 0, 0.4287, 0.1573]]}}, "notes_on_the_results": {"notes": ["With a gap as narrow as this crystal's, r²SCAN can put the wrong valley lowest, as it does in Ge.", "Another structure of this formula, a measured one (COD 4104917) in space group Fd-3m, lies 110 meV per atom below the crystal. That structure has a formation energy of 0.000 eV per atom and 20.2 Å³ per atom, and is listed with 2 atoms in its primitive cell. On its own mesh of k-points, that structure's gap is 0.8 eV in r²SCAN (a full calculation, which looks between those k-points, may find it up to 1 eV narrower, or closed).", "No moments survive from a start with parallel spins.", "The band gap is indirect, from the zone-boundary point k = (0, 1, 0) to a point near k = (0, 0.73, 0.06). At their nearest, the two edges' k-points lie 0.16 Å⁻¹ apart. The least direct gap lies at the zone-boundary point k = (0, 1, 0). Here k is in the reciprocal axes of the conventional cell.", "At its size, the gap in r²SCAN is typically 20 to 40% too narrow, by our tests, and can be under half the real one."]}, "run_times": {"relaxation_and_ground_state": ["r²SCAN single point, 2 runs (12 atoms): 11 s (180 k-points) and 25 s (40 k-points, spin-polarised) on 4 vCPUs (Intel Xeon).", "r²SCAN relaxation (12 atoms, 80 k-points, 4 steps): 7 s on 16 vCPUs (AMD EPYC).", "r²SCAN single point with band energies (12 atoms, 96 k-points, bands at 119 k-points): 7 s on 16 vCPUs (Intel Xeon).", "r²SCAN single point with band energies (12 atoms, 96 k-points, bands at 20 k-points): 9 s on 4 vCPUs (Intel Xeon).", "Together these used 6.7 vCPU-minutes."]}}